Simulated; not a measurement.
{"property": "migration barrier of a dopant or an impurity", "host": "YF3", "host_structure": "orthorhombic", "guest": "Zn", "defect": "interstitial Zn", "charge": 2, "unpaired_electrons": 0, "choice_of_charge": "A rough first look in r²SCAN tried the charges +2 and 0. This one was taken as the lowest of those over part of the gap. It needn't be the stable one at a given Fermi level.", "definition": "The highest point of the lowest path that was found on which the guest can travel without end in at least one direction, counted from the defect's lowest form (a form is a relaxed local minimum), at a fixed charge and spin. As for diffusion in equilibrium, the path needn't pass through that form, though a guest that starts there has to get out of it first. The guest may take a host atom's site while that atom stays beside it (within 3.3 Å for the lowest form, unless the path has a lower one, and about 4.6 Å on the way, or 0.3 Å more in the larger cell). It leaves out the energy to form the defect, and any trapping at others.", "method": "Plane-wave PAW DFT in our DFT code, on the host's r²SCAN lattice, with the supercell fixed and all atoms free. Forms were relaxed from many starts and joined by climbing-image elastic bands, in r²SCAN at 420 eV, in 64 sites with one mean-value k-point. The search then went on from its low forms and hops in 256 sites with the Γ point. In all it took 70 relaxations and 25 bands in r²SCAN. r²SCAN's barrier is from single points on the deciding structures, at 520 eV with one mean-value k-point. HSE06's adds to each of those the change from r²SCAN to HSE06 in the 64-site cell, where both relaxed the forms and the bands. HSE06 had no search of its own. The barrier has no spin polarisation. Single points at 420 eV, with the searches' k-points, then tested the lowest form and the highest saddle against r²SCAN's triplet and, if that lay under 2.5 eV above, against a start with opposite spins. Warnings about magnetism can come from those. A charged cell has a uniform background, and no correction, which would nearly cancel in a barrier. There is no zero-point, thermal, spin–orbit or added dispersion term.", "known_errors": "Against measured barriers of interstitials, r²SCAN missed 13 in covalent semiconductors, mostly silicon, by 0.11 eV on average (at worst 0.75 too low); 5 of H, Li and He in TiO₂, SnO₂ and In₂O₃ by 0.42 eV on average (at worst 1.15 too low); and 10 loosely measured ones, most in nitrides, by 0.43 eV on average (at worst 1.15 too low). HSE06 did about as well. None was of a halogen or in HfO₂, ZrO₂ or Al₂O₃, and a measured barrier can include trapping or be along a harder direction. The search can miss a lower form or path. A second one, with other random starts and twice the effort, moved 3 of 97 barriers by over 0.1 eV. VASP, on the same structures, came within 0.02 eV of 18 r²SCAN barriers of closed-shell defects in hosts with a gap, on average, and 0.11 at worst.", "migration_barrier_eV": {"r2SCAN": 1.44, "HSE06": 1.43}, "r2SCAN_barrier_is_for_travel": "along [0 1 0]", "directions": {"about": "These are r²SCAN's as relaxed, and those by extent count from form A. Directions and planes are in the conventional cell, and stand for their equivalents, which together may span more dimensions than one path does. All but the lowest had a lighter search, and so are upper bounds.", "r2SCAN_barriers_by_extent_of_travel_eV": {"along [0 1 0]": 1.44, "in all three dimensions": 2.02}}, "path": {"about": "Structures and energies here are r²SCAN's as relaxed, before the final single points, and energies count from form A. A letter stands for all of a form's copies by symmetry, and a hop may be taken either way. Up to five of the lowest forms are listed, with those on the path. Other atoms than those named may lie well off their sites.", "forms": {"A": {"r2SCAN_energy_eV": 0.0, "is": "Zn between the sites. Nearest to the guest are 6 F at 1.92 to 2.04 Å."}, "B": {"r2SCAN_energy_eV": 1.68, "is": "Zn between the sites. Nearest to the guest are 6 F at 1.87 to 2.28 Å."}}, "hops": [{"hop": 1, "between": ["A", "A"], "largest_moves": "Zn by 3.4 Å", "r2SCAN_energies_along_it_eV": [0.0, 0.15, 0.71, 1.1, 1.29, 1.44, 1.29, 1.1, 0.71, 0.15, 0.0], "is_the_highest": true}], "a_sequence_of_hops_that_repeats": [1], "at_the_highest_saddle": "Nearest to the guest are 4 F at 1.81 to 1.96 Å."}, "r2SCAN_as_relaxed_by_sites_in_the_supercell_eV": {"64": 1.57, "256": 1.44, "64, for the larger cell's form and saddle": 1.57}, "structures": {"about": "The cells are the host's r²SCAN ones. The atoms are those within 4.5 Å of the guest, in Å from it, as r²SCAN relaxed them. The saddle needn't lie beside the lowest form.", "space_group": "Pnma (62)", "conventional_cell_ang": [[6.374, 0.0, 0.0], [0.0, 6.862, 0.0], [0.0, 0.0, 4.377]], "supercell_ang": [[12.748, 0.0, -8.754], [-12.748, 0.0, -8.754], [0.0, 13.723, 8.754]], "lowest_form": ["Zn 0.00 0.00 0.00", "F -0.28 -1.81 -0.58", "F 0.27 1.81 0.58", "F 0.94 0.49 -1.66", "F -0.94 -0.48 1.66", "F 1.91 -0.41 0.56", "F -1.92 0.42 -0.56", "F -1.04 -0.43 -2.80", "F 1.03 0.43 2.80", "Y 0.98 -1.83 2.29", "Y -0.99 1.83 -2.29", "Y -2.44 -1.87 0.35", "Y 2.44 1.88 -0.35", "Y 0.82 -1.81 -2.65", "Y -0.82 1.81 2.65", "F -0.94 -2.98 1.68", "F 0.93 2.98 -1.68", "F 2.08 -2.96 0.60", "F -2.08 2.96 -0.60", "F 2.93 -1.70 -1.78", "F -2.94 1.70 1.78", "F 3.31 1.71 1.75", "F -3.31 -1.71 -1.75", "F 4.15 0.43 -0.53", "F -4.15 -0.43 0.53", "F -1.09 -3.03 -2.77", "F 1.09 3.03 2.77", "F 1.04 -3.86 -1.68", "F -1.05 3.86 1.68", "Y 3.99 -1.72 0.25", "Y -4.00 1.73 -0.25", "F 3.15 -1.67 2.57", "F -3.15 1.67 -2.57", "F 2.13 -0.41 -3.86", "F -2.13 0.41 3.86", "F 0.18 1.73 -4.11", "F -0.19 -1.72 4.11", "F -2.15 -3.90 -0.51", "F 2.14 3.90 0.51"], "highest_saddle": ["Zn 0.00 0.00 0.00", "F 1.74 0.00 -0.50", "F -0.88 -1.26 1.13", "F -0.88 1.26 1.13", "F -1.54 0.00 -1.21", "F 0.20 -1.93 -1.21", "F 0.20 1.93 -1.21", "Y 0.53 0.00 -2.62", "Y 0.19 0.00 2.95", "Y -2.94 0.00 0.72", "F 2.00 -1.21 2.00", "F 2.00 1.21 2.00", "F -2.03 0.00 2.99", "F -2.96 2.10 -0.13", "F -2.96 -2.10 -0.13", "F 1.03 3.42 0.76", "F 1.03 -3.42 0.76", "Y 3.58 0.00 0.75", "Y -1.15 -3.48 0.11", "Y -1.15 3.48 0.11", "F 2.32 -1.33 -2.54", "F 2.32 1.33 -2.54", "F 0.13 -2.22 3.18", "F 0.13 2.22 3.18", "F -0.99 -1.27 -3.54", "F -0.99 1.27 -3.54", "F 3.32 2.13 -0.12", "F 3.32 -2.13 -0.13", "Y 2.06 -3.41 -1.55", "Y 2.06 3.41 -1.55"]}, "warnings_in_any_run_including_those_set_aside": {"cutoff_below_recommended": "The cutoff of 420 eV is below the recommended 500 eV.", "neb_end_point": "The last end point is at least 1.723 eV higher than another geometry on the same side of the energy maximum, so the barrier from this end point is underestimated.", "lost_moment": "An atom or the cell lost its initial magnetic moment."}, "run_times": ["a first look at one charge, with several r²SCAN relaxations side by side, in our DFT code (65 atoms): 103 s on 16 vCPUs (AMD EPYC).", "a stretch of the search, which is many r²SCAN relaxations and elastic bands, in our DFT code, 2 runs (65 to 257 atoms): 1,607 to 1,968 s each on 16 vCPUs (AMD EPYC).", "r²SCAN single point, in our DFT code, 2 runs (65 atoms): 15 to 16 s each on 16 vCPUs (AMD EPYC).", "r²SCAN single point, at the higher cutoff and on the finer mesh, in our DFT code, 2 runs (257 atoms): 75 to 79 s each on 16 vCPUs (AMD EPYC).", "relaxations in r²SCAN and then in HSE06, in our DFT code (65 atoms): 48 s on 16 vCPUs (AMD EPYC).", "elastic bands in r²SCAN and then in HSE06, with their ends' relaxations, in our DFT code (65 atoms): 302 s on 16 vCPUs (AMD EPYC).", "HSE06 single point, in our DFT code (65 atoms): 31 s on 16 vCPUs (AMD EPYC).", "r²SCAN single points that test a closed shell against spin-polarised states, in our DFT code, 3 runs (65 to 257 atoms): 37 to 237 s each on 16 vCPUs (AMD EPYC)."]}